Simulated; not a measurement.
{"defect": "a dangling bond on Si, backed by one Ge, one O and one Si", "passivant": "P in place of the Si", "place": "0.4 Å into the Si₀.₅Ge₀.₅ from interface 4, the lower (001) face of Si₀.₅Ge₀.₅ under SiO₂", "stack": "HfO₂/SiO₂ on Si₀.₅Ge₀.₅(001)", "series": ["one dangling bond's passivants (at H114, a dangling bond on Si, backed by one Ge, one O and one Si) in a stack of HfO₂/SiO₂ on Si₀.₅Ge₀.₅(001), by the passivant", "P in place of the Si on the dangling bonds in a stack of HfO₂/SiO₂ on Si₀.₅Ge₀.₅(001)", "P in place of the X (X is the site's own atom), at the dangling bond that H114 leaves in a stack of HfO₂/SiO₂ on Si(001), and in stacks of the same bonding, by the channel's share of Ge"], "model": "The clean cell has 289 atoms and is 10.9 × 10.9 Å in the plane. It repeats 16 Å of Si₀.₅Ge₀.₅, 6 Å of amorphous SiO₂, 10 Å of amorphous HfO₂ and 6 Å of amorphous SiO₂, with no vacuum. The cell is a periodic stack of 16 Å of Si₀.₅Ge₀.₅(001), at Si's r²SCAN lattice in the plane, and 10 Å of amorphous HfO₂, of about 9.5 g/cm³, with 6 Å of amorphous SiO₂ between them on each side. The alloy is ordered, and its outermost plane on each face is all Si. The channel's two faces have 24 Si–O and 4 Si–H bonds, and 2 Si–Si between their own atoms. The film has just enough oxygen to close every shell. The learned potentials NEP89 and PET-MAD melted the film and cooled it over about 160 ps, with restraints that kept the faces' chosen bonds, the layers and a small dipole, and kept it from crystallising. It was chosen from several such quenches for a clean gap and a weak field in the channel, in r²SCAN, as HfO₂/SiO₂ on Si(001), whose elements were then changed. r²SCAN made and undid 12 defects in it, to let it settle, and relaxed its atoms and its period. A real interface has many local structures, and this is only one model.", "method": "Plane-wave PAW DFT in our DFT code, with waves that fade out about a cutoff of 510 eV and end at 561, the one k-point (¼, ¼, ¼) and 0.01 eV of Gaussian smearing. The meta-GGA r²SCAN and the screened hybrid HSE06 each relaxed all the atoms, at a fixed lattice. The learned potential PET-MAD, which knows no charge, relaxed 10 starts of the bare defect and 13 with the passivant, and proposed their forms. Rough neutral single points, and then the relaxed states' orbitals, suggested which charges could be stable with the Fermi level between about -1.6 and 2.5 eV on HSE06's scale below. No charge past ±4 was tried, nor past ±2 in a cell that differs from the clean one only by an O atom or an added H. r²SCAN relaxed the likeliest forms, and any that were built by rule, with the charge +1, 0 or −1 when bare and 0, −1 or −2 with the passivant. HSE06 relaxed the lowest of them, and further starts. Each charge's lowest state was then solved again with a free spin and a search for lower electronic states. A charge counts only if it stays at the defect, and its periodic images are removed by this study's own solution of Komsa and Pasquarello's model for layered dielectrics. The single points are only of the charges that HSE06 holds. So small a cell can't show a shallow level. A layer's band edges are calculated apart, in the same functional on a k-mesh, and lined up by the potential at its inner atoms. They are the bulk material's, and lack a thin layer's confinement, though a monolayer's are those of the lone sheet. A crystal's have r²SCAN's shift from spin–orbit coupling, which nothing else has, and a glass's lie in the tails of its bands. No energy has vibrations or temperature.", "known_errors": "Against 10 measured activation energies of H₂'s reaction with dangling bonds and of the H's loss, with zero-point terms, HSE06 was 0.35 eV off on average (16% of their size). That missed our marks, but beat predicting no change between like cases. The others' mean misses were: HISS 0.36 eV (17%), r²SCAN 0.39 eV (18%). At the Si and Ge of a channel, its barriers counted from H₂ in the gas were on average 0.33 eV too low (21%), and its energies to free an H atom 0.48 eV too high (18%). Some of the measured barriers count from H₂ dissolved in the oxide, which could move that first error by 0.1 eV (6%) either way. Those are all in Si, SiGe, SiC or SiO₂, and no other material's, passivant's or step's energy was checked. r²SCAN's anharmonic X–H stretches were on average 2.6% from 12 measured ones, some of them on free surfaces. That failed our check, as it did no better between like cases than predicting no change. Against 10 measured levels of dangling bonds at Si and SiC under SiO₂, HSE06 was 0.58 eV off on average (28% of the gap). That failed our check, as it did no better between like cases than predicting no change. On Si its +1/0 levels were on average 0.31 eV too low (28%), and its 0/−1 levels 0.13 eV too high (12%). On SiC those of a C adatom over a second-layer C, which may not be the measured centre, were 2.01 eV too high (62%). Against 46 measured levels of main-group defects in bulk crystals, placed in the middle of such stacks' channels, HSE06 gave a value for 43, and was 0.13 eV off on average (7% of the gap). That missed our marks, but beat predicting no change between like cases. Against 24 measured levels of transition metals placed likewise, HSE06 was 0.18 eV off on average (13% of the gap). That passed our check. Against 9 measured levels in insulators, which are less surely assigned, HSE06 gave a value for 7, and was 0.54 eV off on average (8% of the insulator's calculated gap), mostly too low. That missed our marks, but beat predicting no change between like cases. Against 36 measured valence offsets at insulators, HSE06 was 0.73 eV off on average (36% of their size), mostly too low. That missed our marks, but beat predicting no change between like cases. HSE06's isotropic hyperfine couplings were a median of 22% from 9 measured ones. That missed our marks, but beat predicting no change between like cases. This stack's HSE06 barrier for holes from amorphous HfO₂ into amorphous SiO₂, as a mean over its interfaces, is 0.54 eV (53%) under the median of 2 laboratories' measurements. This stack's HSE06 barrier for electrons from Si₀.₅Ge₀.₅ into amorphous SiO₂, as a mean over its interfaces, is 0.75 eV (24%) under one laboratory's measurement. A 4×4 k-mesh moved r²SCAN's formation energies of seven defects by up to 0.03 eV (about 1%) in a stack on Si that is 12 Å wide, and a Si vacancy's by 0.18 eV (about 5%) in one of 11 Å. The search for forms had one round unless the method says two, and it can miss a lower one, above all in a glass. After one round, a harder search put some charge over 0.1 eV lower in r²SCAN in 18 of 70 random defects, by 0.55 eV on average (19% of those formation energies) and up to 1.3. After two, a third round did so in 8 of 50 others, by 0.47 eV on average (23% of those formation energies) and up to 1.0. A state with fewer than two unpaired electrons had our DFT code's light search for lower electronic states, and its standard one lowered none of 180 such states. In 139 defects, VASP's r²SCAN levels on the same structures differed by 0.02 eV on average (0.8% of the first layer's HSE06 gap). In 73 cases drawn at random, a wider search from another seed found a passivated form over 0.1 eV lower in r²SCAN for 21, by up to 3.44 eV (74% of its binding energy). In 69 cases, VASP's r²SCAN binding energy on the same structures differed by 0.03 eV on average (0.5%).", "notes": ["Bare: At a level outside the gap of Si₀.₅Ge₀.₅, one of the two charges would in time give its carrier to those bands. It stays at the defect here, since this thin cell's gap is wider or its own atoms hold it.", "With the passivant: Other charges were tried only in r²SCAN, which gave none that HSE06 took up. This cell can't show a shallow level."], "conventions": "Edges, levels and orbitals count from each functional's own valence edge of Si₀.₅Ge₀.₅, where that layer comes nearest to the bare defect. A built-in field makes that edge vary with depth, which moves any energy that changes the charge. A binding energy is what it takes to remove the passivant, and a reaction energy is negative where passivation gives energy off. A solid element has its r²SCAN structure, a dense k-mesh, and no spin unless it's Cr, Mn, Fe, Co or Ni. An energy at an edge or at mid-gap has the Fermi level there in Si₀.₅Ge₀.₅, and each defect in its lowest held charge. Atoms keep their numbers in the clean stack, added ones follow those, and z runs across the layers. Each near atom is at its periodic image nearest the defect, so a bond may cross the cell's edge. An IAO charge is an atom's charge in our DFT code's intrinsic atomic orbitals.", "band_edges_eV": {"HSE06": {"Si₀.₅Ge₀.₅": {"valence": 0.0, "conduction": 0.74}, "amorphous HfO₂": {"valence": -3.73, "conduction": 1.82}, "amorphous SiO₂": {"valence": -4.29, "conduction": 3.18}}, "HISS": {"Si₀.₅Ge₀.₅": {"valence": 0.0, "conduction": 0.98}, "amorphous HfO₂": {"valence": -4.19, "conduction": 2.17}, "amorphous SiO₂": {"valence": -4.85, "conduction": 3.7}}, "TASK": {"Si₀.₅Ge₀.₅": {"valence": 0.0, "conduction": 0.72}, "amorphous HfO₂": {"valence": -3.48, "conduction": 1.83}, "amorphous SiO₂": {"valence": -4.07, "conduction": 4.43}}, "r²SCAN": {"Si₀.₅Ge₀.₅": {"valence": 0.0, "conduction": 0.42}, "amorphous HfO₂": {"valence": -3.21, "conduction": 1.24}, "amorphous SiO₂": {"valence": -3.66, "conduction": 2.7}}, "G₀W₀ from HSE06, in the bulk crystal, on HSE06's scale, with no like correction to the defect's levels": {"known_error": "G₀W₀'s edges aren't shown to be better than the hybrids'. It has no vertex terms or vibrations, its gap of Si is 1.41 eV, or 26% over the 1.12 measured at room temperature, and a start from r²SCAN made seven crystals' gaps 6 to 15% narrower.", "Si₀.₅Ge₀.₅": {"valence": -0.55, "conduction": 0.43}}}, "reaction_energy_at_mid-gap_eV": {"exchanging atoms with black P and Si": {"HSE06": -0.41, "HISS": -0.37, "r²SCAN": -0.3}}, "effect on the gap of Si₀.₅Ge₀.₅": {"bare, it has a deep level in the gap; with the passivant, it is neutral across the gap": ["HSE06", "HISS", "r²SCAN"]}, "lowest_held_charges_as_the_Fermi_level_rises_through_that_gap": {"bare": {"HSE06": ["0", "−1"], "HISS": ["0", "−1"], "TASK": ["0", "−1"], "r²SCAN": ["0", "−1"]}, "passivated": {"HSE06": ["0"], "HISS": ["0"], "r²SCAN": ["0"]}}, "charge_transition_levels_eV": {"bare": {"+1/0": {"HSE06": -0.17, "HISS": -0.09, "TASK": -0.56, "r²SCAN": -0.39}, "0/−1": {"HSE06": 0.51, "HISS": 0.84, "TASK": 0.29, "r²SCAN": 0.31}}, "passivated": "No deep level was found."}, "agreement_of_the_functionals": {"all_give_the_reaction_with_the_elements_one_sign": true, "all_give_one_effect_on_the_gap": true}, "bare_at_mid-gap_in_HSE06": [{"charge": "0", "net_spin_moment_mu_B": 1, "atoms": [{"atom": "Si4", "bonds_angstrom": {"O110": 1.639, "Si10": 2.334, "Ge15": 2.376}, "bond_angles_degrees": [102.1, 103.4, 112.8], "iao_charge": 0.55, "iao_charge_in_the_clean_stack": 0.72}], "largest_move_of_a_host_atom_angstrom": {"within 5 Å": 0.03, "beyond": 0.01}, "hirshfeld_spins": {"Si4": 0.58}, "hyperfine_couplings_MHz": [{"atom": "Si4", "isotope": "Si-29", "isotropic": -466.3, "principal_values": [-593.5, -404.2, -401.1]}, {"atom": "Si10", "isotope": "Si-29", "isotropic": -42.8, "principal_values": [-62.0, -34.0, -32.4]}, {"atom": "O110", "isotope": "O-17", "isotropic": -28.3, "principal_values": [-44.9, -20.4, -19.6]}, {"atom": "Ge15", "isotope": "Ge-73", "isotropic": -19.1, "principal_values": [-24.7, -16.7, -16.0]}], "localised_orbitals": [{"eV": -0.63, "spin": "up", "filling": 1.0, "share_on_the_near_atoms": 0.67, "largest_shares": {"Si4": 0.35, "Si10": 0.07, "Ge15": 0.06}}, {"eV": 1.04, "spin": "down", "filling": 0.0, "share_on_the_near_atoms": 0.66, "largest_shares": {"Si4": 0.36, "Si10": 0.07, "Ge15": 0.06}}], "included_correction_for_periodic_images_eV": 0.0}], "passivated_in_HSE06": [{"charge": "0", "net_spin_moment_mu_B": 0, "atoms": [{"atom": "P290", "bonds_angstrom": {"O110": 1.632, "Si10": 2.304, "Ge15": 2.369}, "bond_angles_degrees": [97.0, 99.1, 105.5], "iao_charge": 0.39}], "new_bonds_angstrom": {"Si10–P290": 2.3, "Ge15–P290": 2.37, "O110–P290": 1.63}, "largest_move_of_a_host_atom_angstrom": {"within 5 Å": 0.11, "beyond": 0.04}, "included_correction_for_periodic_images_eV": 0.0, "near_atoms_angstrom": {"P290": [0.0, 0.0, 0.0], "O110": [-1.17, -1.12, -0.23], "Si10": [-1.21, 1.38, 1.39], "Ge15": [1.43, -1.24, 1.43], "Si3": [-2.1, -2.41, 0.16], "Ge19": [-2.56, -0.01, 2.79], "Si18": [0.16, 2.74, 2.8], "Si1": [-2.46, 3.06, 0.17], "Ge20": [0.2, -2.67, 2.93], "Si7": [3.07, -2.51, 0.24], "Ge23": [2.9, 0.1, 2.83], "O155": [-1.72, -1.47, -3.37], "O115": [2.97, 2.55, -1.12], "O113": [-2.23, -3.17, -1.27], "O109": [-1.23, 4.09, -0.07], "O117": [2.71, -3.15, -1.21], "Si11": [-3.9, -1.4, 1.34]}}], "charges_tried_and_not_held_with_the_passivant": {"r²SCAN": {"−1": "an electron lay in the stack's own empty states, wholly or in part", "−2": "an electron lay in the stack's own empty states, wholly or in part"}}, "run_times": ["r²SCAN relaxation in our DFT code, 4 runs (288 to 289 atoms): 192 to 711 s each on 16 vCPUs (AMD EPYC, Intel Xeon).", "search of the defect's forms with the learned potential PET-MAD, 2 runs (288 atoms): 144 to 231 s each on 16 vCPUs (AMD EPYC, Intel Xeon).", "r²SCAN single point with a search for lower states in our DFT code, 4 runs (288 to 289 atoms): 332 to 680 s each on 32 vCPUs (AMD EPYC, Intel Xeon).", "r²SCAN rough single points on the proposed forms in our DFT code, 2 runs (288 atoms): 182 to 348 s each on 16 vCPUs (Intel Xeon).", "r²SCAN relaxation in our DFT code (288 atoms): 254 s on 32 vCPUs (AMD EPYC).", "HSE06 relaxation in our DFT code, 4 runs (288 to 289 atoms): 27 to 48 s each on one H200.", "HSE06 single point with a search for lower states in our DFT code, 4 runs (288 to 289 atoms): 78 to 83 s each on one H200.", "HISS single point with a search for lower states in our DFT code, 4 runs (288 to 289 atoms): 95 to 116 s each on one H200.", "TASK single point with a search for lower states in our DFT code, 4 runs (288 to 289 atoms): 223 to 632 s each on 32 vCPUs (AMD EPYC).", "r²SCAN relaxation in our DFT code, 5 runs (288 atoms): 21 to 45 s each on one H100.", "r²SCAN single point with a search for lower states in our DFT code (288 atoms): 26 s on one H100.", "HSE06 relaxation in our DFT code (288 atoms): 27 s on one H100.", "HSE06 single point with a search for lower states in our DFT code (288 atoms): 85 s on one H100.", "HISS single point with a search for lower states in our DFT code (288 atoms): 123 s on one H100."]}